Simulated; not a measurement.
{"formula": "Sr6AlIr2O12", "space_group": "C2/m", "property": "band gap", "method": {"name": "HSE06, without phonons or spin–orbit coupling", "program": "dft", "known_error": "In our one test on a magnet of a 4d or 5d metal HSE06's gap was about 2 eV wider than the measured one, and in 44 magnetic insulators of 3d metals it missed by 0.7 eV on average."}, "notes": ["Whether the gap is direct is left open, since the calculated cell is nearly 3 copies of a smaller one, whose bands it folds together.", "HSE06 with spin–orbit coupling isn't set up here for magnets.", "Spin–orbit coupling, which is left out, may change this gap.", "An atomic sphere holds only a third to three quarters of a 4d or 5d ion's spin.", "The remaining notes are on the crystal's structure and ground state.", "Without a U, r²SCAN can turn an insulating oxide or halide with moments into a metal.", "The magnetic orders were compared without spin–orbit coupling, which is strong on Ir, and can change which is lowest.", "r²SCAN can give a metal moments that are too large, or that the real one lacks, and can choose the wrong order."], "caution": "Some of these results are doubtful; see the notes after them.", "values": {"band_gap_eV": 0.65, "gap_type": null, "least_direct_gap_eV": null, "band_gap_with_spin_orbit_eV": null, "sizes_of_the_largest_moments_within_atomic_spheres_μB": {"Ir": 0.72, "O": 0.24}}, "structure": {"cell": {"a": 16.41, "b": 5.459, "c": 6.862, "beta": 113.42}, "sites": [["Sr", "4i", 0.1132, 0, 0.7031], ["Sr", "4i", 0.2107, 0, 0.2906], ["Sr", "4i", 0.4521, 0, 0.7124], ["Al", "2a", 0, 0, 0], ["Ir", "4i", 0.3342, 0, 1.0003], ["O", "4e", 0.25, 0.25, 0], ["O", "4i", 0.0512, 0, 0.309], ["O", "4i", 0.2813, 0, 0.6766], ["O", "4i", 0.3892, 0, 0.3226], ["O", "8j", 0.082, 0.2469, -0.0001]], "relaxed_in": "r²SCAN", "starting_structure": "a guess, made by putting other elements into another crystal's structure, and relaxing or resizing it with learned potentials"}, "ground_state": {"method": "r²SCAN", "program": "dft", "energy_above_hull_meV_per_atom": 0, "band_gap_eV": 0.0, "band_gap_with_spin_orbit_eV": 0.0, "magnetic_order": "ferromagnetic", "kind_of_order_is_decided_in_this_method": false}, "notes_on_the_results": {"notes": ["HSE06's state is the lower of two that were found with the d or f orbitals filled differently, by 4 meV per atom.", "HSE06 can hold up moments and open a false gap in a compound of a 4d or 5d metal that is really a metal, as many ruthenates and molybdates are.", "The structure was relaxed as a metal's, since r²SCAN leaves it no gap.", "The remaining notes are on the crystal's structure and ground state.", "The magnetic order is undecided, since the lowest states are too close to rank with confidence.", "Spin–orbit coupling takes the ground state's density of states at the Fermi level from 0.06 to 0.16 per eV per atom."]}, "run_times": {"this_property": ["HSE06 single point with band energies (21 atoms, 60 k-points, bands at 15 k-points, spin-polarised): 2.3 min on 16 vCPUs (AMD EPYC).", "PBEsol+U single point, 4 runs (21 atoms, 9 k-points, spin-polarised): 11 to 19 s each on 4 vCPUs (AMD EPYC), summing to 53 s.", "PBEsol+U search for the lowest filling of the orbitals (21 atoms, 9 k-points, spin-polarised, light settings): 4.0 min on 4 vCPUs (AMD EPYC).", "HSE06 single point with band energies, 2 runs (21 atoms, 60 k-points, spin-polarised): 31 min (bands at 15 k-points) and 33 min (bands at 14 k-points) on 16 vCPUs (AMD EPYC).", "Together these used 18 vCPU-hours."]}}